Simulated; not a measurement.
{"formula": "Ir5Ga4Al", "space_group": "P4/mmm", "property": "Mössbauer parameters", "of": {"nucleus": "193Ir"}, "method": {"name": "r²SCAN", "program": "dft", "known_error": "These runs use's own PAW data, which differ from the ground state's."}, "notes": ["Spin–orbit coupling is left out, which can move the gradients at and beside Ir. In our tests it moved some heavy elements' by next to nothing, and Bi's in Bi₂Se₃ by over half."], "structure": {"cell": {"a": 2.981, "c": 15.495}, "sites": [["Ir", "1a", 0, 0, 0], ["Ir", "2g", 0, 0, 0.2035], ["Ir", "2g", 0, 0, 0.4029], ["Ga", "2h", 0.5, 0.5, 0.1008], ["Ga", "2h", 0.5, 0.5, 0.302], ["Al", "1d", 0.5, 0.5, 0.5]], "relaxed_in": "r²SCAN", "starting_structure": "a calculated one from the Alexandria database"}, "values": {"sites": {"Ir1": {"isomer_shift_mm_per_s": -1.18, "quadrupole_splitting_mm_per_s": 1.04, "Vzz_1e21_V_per_m2": 6.74, "asymmetry": 0, "Vzz_axis": "along c"}, "Ir2": {"isomer_shift_mm_per_s": -1.22, "quadrupole_splitting_mm_per_s": 0.87, "Vzz_1e21_V_per_m2": 5.61, "asymmetry": 0, "Vzz_axis": "along c"}, "Ir3": {"isomer_shift_mm_per_s": -0.86, "quadrupole_splitting_mm_per_s": 0.76, "Vzz_1e21_V_per_m2": 4.91, "asymmetry": 0, "Vzz_axis": "along c"}}, "mean_isomer_shift_mm_per_s": -1.07}, "ground_state": {"method": "r²SCAN", "program": "dft", "energy_above_hull_meV_per_atom": 12, "magnetic_order": "none"}, "notes_on_the_results": {"notes": ["The parameters are for atoms at rest. Velocities are for the γ ray of 73 keV. The splitting has the sign of eQVzz, for the ground level's tabulated quadrupole moment Q of +751 mb (Stone, IAEA, INDC(NDS)-0833, 2021). A site's number counts its element's sites in the structure's order.", "By Löwdin's projections in the DFT code, Ir1's d orbitals hold 8.15 electrons, and dxy + dx²−y² − (dxz + dyz)/2 − dz² is −0.05, with z along the axis of Vzz; Ir2's d orbitals hold 8.15 electrons, and dxy + dx²−y² − (dxz + dyz)/2 − dz² is −0.04, with z along the axis of Vzz; Ir3's d orbitals hold 8.18 electrons, and dxy + dx²−y² − (dxz + dyz)/2 − dz² is −0.02, with z along the axis of Vzz. These counts move charge from anions to cations, so they compare only between sites with like neighbours, and to about 0.03 electron. A positive imbalance makes Vzz more positive, but uneven p orbitals, which aren't counted, often outweigh it.", "The isomer shift is against Ir metal, from the density at the nucleus by a straight line that is fitted to the measured shifts of 7 sites. So few sites make the known error itself unsure, and five of them are complex ions, which we calculated in salts of our own choice."]}, "run_times": {"this_property": ["r²SCAN single point with electric field gradients (10 atoms, 2,888 k-points): 81 s on 4 vCPUs (Intel Xeon).", "r²SCAN single point with electric field gradients on a coarser k-mesh as a check (10 atoms, 1,350 k-points): 33 s on 4 vCPUs (Intel Xeon).", "r²SCAN single point (10 atoms, 676 k-points): 18 s on 4 vCPUs (AMD EPYC).", "Together these used 8.8 vCPU-minutes."]}}